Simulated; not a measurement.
{"formula": "CaZnSb2", "space_group": "Pnma", "property": "band gap", "method": {"name": "HSE06, without phonons or spin–orbit coupling, but for the values that name the coupling", "program": "dft", "known_error": "In our tests HSE06 closed several narrow gaps, of up to 0.3 eV, and an optical one of 0.75 eV. A zero can also be false where the real crystal has a lower symmetry."}, "structure": {"cell": {"a": 21.848, "b": 4.303, "c": 4.322}, "sites": [["Ca", "4c", 0.1144, 0.25, 0.2329], ["Zn", "4c", 0.25, 0.25, 0.7331], ["Sb", "4c", 0.0011, 0.25, 0.7261], ["Sb", "4c", 0.3282, 0.25, 0.2334]], "relaxed_in": "r²SCAN+rVV10", "starting_structure": "a guess, made by putting other elements into another crystal's structure, and relaxing or resizing it with learned potentials"}, "values": {"band_gap_eV": 0.0, "band_gap_with_spin_orbit_eV": 0.0}, "ground_state": {"method": "r²SCAN+rVV10", "program": "dft", "energy_above_hull_meV_per_atom": 16, "band_gap_eV": 0.0, "band_gap_with_spin_orbit_eV": 0.0, "magnetic_order": "none"}, "notes_on_the_results": {"notes": ["The valence and conduction bands overlap, by at least 0.28 eV.", "When HSE06 is made self-consistent with spin–orbit coupling, any gap is still under 0.05 eV."]}, "run_times": {"this_property": ["HSE06 single point with band energies (16 atoms, 50 k-points, bands at 10 k-points): 32 s on 32 vCPUs (AMD EPYC).", "HSE06+SOC single point with band energies (16 atoms, 50 k-points, bands at 2 k-points): 7.5 min on 16 vCPUs (AMD EPYC).", "Together these used 2.3 vCPU-hours."]}}